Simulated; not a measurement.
{"formula": "Fe4Ni15Sn", "space_group": "P4/mmm", "property": "Bader charges", "method": {"name": "r²SCAN, with Bader's analysis of the density", "program": "our DFT code", "known_error": "In our tests on over 100 crystals, our DFT code's and VASP's mean charges of an element differed by 0.01 e in the median, and by about 0.3 e at most, in perchlorates, where our DFT code's match a calculation with all the electrons."}, "notes": ["Sites are numbered by element in the order of the structure's list, and are given only where an element's atoms differ by 0.05 e or more.", "A Bader charge is not an oxidation state: in a salt it's usually smaller, and in an alloy it also counts how the atoms share the space.", "Our own script averages the atoms' charges, and gives any maximum of the density on a bond between two like atoms of a non-metal or metalloid to those atoms.", "Electrons between the atoms, as in an electride, count as an atom's unless the density has a maximum there.", "The values leave out spin–orbit coupling.", "The remaining notes are on the crystal's structure and ground state.", "r²SCAN puts the magnetic metals Cr, Fe and Co too low in energy beside many of their compounds, so one that has been made can seem unstable, most of all where that element is among its competing phases.", "r²SCAN can give a metal moments that are too large, or that the real one lacks, and can choose the wrong order."], "caution": "The crystal's structure or ground state is in some doubt; see the notes after the results.", "values": {"mean_charges_e": {"Fe": 0.53, "Ni": -0.18, "Sn": 0.55}, "charges_of_unlike_sites_e": {"Ni1": -0.27, "Ni2": -0.18, "Ni3": -0.15, "Ni4": -0.17, "Ni5": -0.17, "Ni6": -0.18}, "mean_basin_volumes_Å3": {"Fe": 10.2, "Ni": 11.3, "Sn": 14.6}}, "structure": {"cell": {"a": 3.559, "c": 17.701}, "sites": [["Fe", "2g", 0, 0, 0.2063], ["Fe", "2g", 0, 0, 0.402], ["Ni", "1c", 0.5, 0.5, 0], ["Ni", "2e", 0, 0.5, 0.5], ["Ni", "2h", 0.5, 0.5, 0.2063], ["Ni", "2h", 0.5, 0.5, 0.4022], ["Ni", "4i", 0, 0.5, 0.1101], ["Ni", "4i", 0, 0.5, 0.3044], ["Sn", "1a", 0, 0, 0]], "relaxed_in": "r²SCAN", "starting_structure": "a calculated one from the Alexandria database"}, "ground_state": {"method": "r²SCAN", "program": "our DFT code", "energy_above_hull_meV_per_atom": 13, "magnetic_order": "ferromagnetic", "kind_of_order_is_decided_in_this_method": false}, "notes_on_the_results": {"notes": ["The remaining notes are on the crystal's structure and ground state.", "The magnetic order is undecided, since the lowest states are too close to rank with confidence."]}, "run_times": {"this_property": ["Our DFT code, r²SCAN single point with Bader charges (20 atoms, 968 k-points, spin-polarised): 7.6 min on 16 vCPUs (Intel Xeon)."]}}